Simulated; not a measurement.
{"formula": "CaRhPtGe2", "space_group": "I-4m2", "property": "orbital make-up of the electronic states", "method": {"name": "r²SCAN, with Löwdin's projections of the states", "program": "our DFT code", "known_error": "In our tests on 61 crystals, our DFT code and VASP agreed within 0.05 eV on a centre and 1 point on a share nine times in ten, but another choice of orbitals often changes a share by 10 to 60% of itself, and typically moves a centre by 0.1 eV, or by 0.3 for an early metal's d and 0.7 for a metal's p."}, "notes": ["Our DFT code projects the states on free atoms' orbitals, made orthogonal by Löwdin's method, and our own script averages over energy, so counts and shares are approximate.", "A shell's centre is the mean energy of the middle 80% of its filled states, over all its element's atoms, and its marks are the means around their 10% and 90% points. Its count includes its share of the bonds, so a formally empty shell has one too.", "Energies are from the Fermi level, and states are counted down to −12 eV, or −17 for Ge 4s and Ge 4p. A shell may have gaps between its marks, so its centre is a mean and needn't be a level. Weight in a distant band can pull a mark far out, and the centre too.", "Densities of states are of both spins, and are converged to about 5%, except beside narrow peaks and in dips. Those at the Fermi level are averaged over about 0.1 eV, so beside a steep edge they take in its tail.", "The rest of the states lies in shells that aren't named, such as most elements' outer s, or in no orbital, as between the atoms. Most metals' empty p shells aren't projected on, so their neighbours' counts and shares take in part of that weight.", "The empty d shell of Ca is projected on for the shares, and not for the counts.", "The d shell of Ca is wide enough to take in part of the neighbours' states, so its weight at the Fermi level can be too high.", "These states are calculated without spin–orbit coupling, which would split Pt 5d."], "structure": {"cell": {"a": 4.142, "c": 10.557}, "sites": [["Ca", "2a", 0, 0, 0], ["Rh", "2c", 0, 0.5, 0.25], ["Pt", "2d", 0, 0.5, 0.75], ["Ge", "4e", 0, 0, 0.379]], "relaxed_in": "r²SCAN", "starting_structure": "a calculated one from the Alexandria database"}, "values": {"filled_shells": {"Rh 4d": {"electrons_per_atom": 8.4, "centre_eV": -3.01, "lower_mark_eV": -5.3, "upper_mark_eV": -1.4}, "Pt 5d": {"electrons_per_atom": 9.0, "centre_eV": -4.31, "lower_mark_eV": -6.1, "upper_mark_eV": -2.2}, "Ge 4s": {"electrons_per_atom": 1.5, "centre_eV": -9.53, "lower_mark_eV": -11.3, "upper_mark_eV": -3.0}, "Ge 4p": {"electrons_per_atom": 3.1, "centre_eV": -4.03, "lower_mark_eV": -6.9, "upper_mark_eV": -1.0}}, "states_at_the_fermi_level_per_eV_per_atom": 0.51, "mean_states_per_eV_per_atom_in_ranges_from_the_fermi_level": {"−1.5 to 0 eV": 0.39, "−0.3 to 0 eV": 0.41, "0 to 0.3 eV": 0.51, "0 to 1.5 eV": 0.47}, "shares_at_the_fermi_level_percent": {"Rh 4d": 32, "Ge 4p": 29, "Pt 5d": 17, "Ca 3d": 12, "Ge 4s": 2, "the rest": 8}, "states_at_the_fermi_level_per_eV_per_atom_of_its_element": {"Ca 3d": 0.3, "Rh 4d": 0.81, "Pt 5d": 0.44, "Ge 4s": 0.026, "Ge 4p": 0.37}}, "ground_state": {"method": "r²SCAN", "program": "our DFT code", "energy_above_hull_meV_per_atom": 36, "magnetic_order": "none"}, "notes_on_the_results": {"notes": ["Within 1.5 eV of the Fermi level the density of states, per eV and atom and averaged over about 0.1 eV, is highest (0.68) at +0.45 eV. It stays above half of that from −0.28 to +1.03 eV. Within 1.5 eV of the Fermi level it is lowest (0.27) at −0.55 eV."]}, "run_times": {"this_property": ["Our DFT code, r²SCAN single point with density of states, 2 runs (5 atoms, 9×9×9 k-mesh, 17×17×17 k-mesh for the density of states): 46 to 57 s each on 4 vCPUs (AMD EPYC).", "Of these, the runs added for the analysis of the shells (methods run: r²SCAN) used 3.8 vCPU-minutes.", "Of these, the runs added for the analysis of the Fermi level (methods run: r²SCAN) used 3.1 vCPU-minutes.", "A calculation may also rest on runs that weren't added for it."]}}